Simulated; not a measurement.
{"formula": "Sc6RuAl3", "space_group": "P2_1/m", "property": "Bader charges", "method": {"name": "r²SCAN, with Bader's analysis of the density", "program": "our DFT code", "known_error": "In our tests on over 100 crystals, our DFT code's and VASP's mean charges of an element differed by 0.01 e in the median, and by about 0.3 e at most, in perchlorates, where our DFT code's match a calculation with all the electrons."}, "notes": ["Sites are numbered by element in the order of the structure's list, and are given only where an element's atoms differ by 0.05 e or more.", "A Bader charge is not an oxidation state: in a salt it's usually smaller, and in an alloy it also counts how the atoms share the space.", "Our own script averages the atoms' charges, and gives any maximum of the density on a bond between two like atoms of a non-metal or metalloid to those atoms.", "Electrons between the atoms, as in an electride, count as an atom's unless the density has a maximum there."], "caution": "The crystal's structure or ground state is in some doubt; see the notes after the results.", "values": {"mean_charges_e": {"Sc": 1.28, "Ru": -2.75, "Al": -1.63}, "charges_of_unlike_sites_e": {"Sc1": 1.25, "Sc2": 1.42, "Sc3": 1.13, "Sc4": 1.2, "Sc5": 1.39, "Sc6": 1.26, "Al1": -1.39, "Al2": -2.12, "Al3": -1.39}, "mean_basin_volumes_Å3": {"Sc": 13.0, "Ru": 32.2, "Al": 29.2}}, "structure": {"cell": {"a": 8.288, "b": 4.822, "c": 10.503, "beta": 109.31}, "sites": [["Sc", "2e", 0.0377, 0.25, 0.4169], ["Sc", "2e", 0.2706, 0.25, 0.0056], ["Sc", "2e", 0.3655, 0.25, 0.3373], ["Sc", "2e", 0.3994, 0.25, 0.6384], ["Sc", "2e", 0.6486, 0.25, 0.1834], ["Sc", "2e", 0.8241, 0.25, 0.8335], ["Ru", "2e", 0.5423, 0.25, 0.9062], ["Al", "2e", 0.1033, 0.25, 0.7195], ["Al", "2e", 0.7304, 0.25, 0.5277], ["Al", "2e", 0.9721, 0.25, 0.1223]], "relaxed_in": "r²SCAN", "starting_structure": "a calculated one from the Alexandria database"}, "ground_state": {"method": "r²SCAN", "program": "our DFT code", "energy_above_hull_meV_per_atom": 33, "magnetic_order": "antiferromagnetic", "kind_of_order_is_decided_in_this_method": false}, "notes_on_the_results": {"notes": ["The remaining notes are on the crystal's structure and ground state.", "The magnetic order is undecided, since the lowest states are too close to rank with confidence. DFT often gives a metal weak moments that the real one lacks, so this one's may not be real."]}, "run_times": {"this_property": ["Our DFT code, r²SCAN single point with Bader charges (40 atoms, 120 k-points, spin-polarised): 3.4 min on 16 vCPUs (AMD EPYC)."]}}